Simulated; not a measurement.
{"formula": "SrBiGaS4", "space_group": "P2_1/m", "property": "spin–orbit splittings at the band edges", "method": {"name": "r²SCAN with spin–orbit coupling", "program": "dft", "known_error": "In our tests on 11 semiconductors with no atom heavier than tellurium, r²SCAN's split-off energies were typically 5% under the measured ones (in Carrier and Wei, arXiv:cond-mat/0403409), while its gaps are usually too narrow, and its spin splittings have had only one test against measurement (Sakano et al., arXiv:1205.3005)."}, "notes": ["The bands, and so the gap, were made self-consistent with spin–orbit coupling, with no atom moved.", "The crystal has an inversion, which with time reversal keeps every level twofold, so no band's spins are split.", "Coordinates of k are in the reciprocal axes of the conventional cell.", "The remaining notes are on the crystal's structure and ground state.", "Without spin–orbit coupling, the gap in r²SCAN+rVV10 of a compound of Pb, Bi or Po can be far wider than the real one, as it is in PbTe and Bi₂Te₃.", "With spin–orbit coupling a gap in r²SCAN+rVV10 is usually too narrow, so it needn't be nearer the real one than the gap without."], "values": {"r²SCAN_gap_without_the_coupling_eV": 1.96, "r²SCAN_gap_with_the_coupling_eV": 1.57, "valence_top_at": "Γ", "conduction_bottom_at": "near k = (0.41, 0.36, 0.03)", "valence_spin_splitting_meV": 0, "valence_spin_splitting_coefficient_α_eV_Å": 0, "conduction_spin_splitting_meV": 0, "conduction_spin_splitting_coefficient_α_eV_Å": 0}, "structure": {"cell": {"a": 6.602, "b": 6.72, "c": 8.05, "beta": 107.81}, "sites": [["Sr", "2e", 0.2434, 0.25, 0.4404], ["Bi", "2e", 0.2709, 0.25, 0.9556], ["Ga", "2e", 0.7296, 0.25, 0.8096], ["S", "2e", 0.938, 0.25, 0.6359], ["S", "2e", 0.942, 0.25, 0.0891], ["S", "4f", 0.4993, 0.0079, 0.2433]], "relaxed_in": "r²SCAN+rVV10", "starting_structure": "a calculated one from the Alexandria database"}, "ground_state": {"method": "r²SCAN+rVV10", "program": "dft", "energy_above_hull_meV_per_atom": 80, "magnetic_order": "none"}, "notes_on_the_results": {"notes": ["Without the coupling, neither edge is a threefold level that lies clear of the other bands, so no split-off energy is given."]}, "run_times": {"this_property": ["r²SCAN single point (14 atoms, 24 k-points): 10 s on 4 vCPUs (AMD EPYC).", "r²SCAN single point (14 atoms, 120 k-points): 7 s on 16 vCPUs (AMD EPYC).", "r²SCAN single point with band energies, 3 runs (14 atoms, 24 k-points): from 8 s (bands at 45 k-points) to 13 s (bands at 87 k-points) on 16 vCPUs (AMD EPYC), summing to 30 s.", "r²SCAN+SOC single point with band energies (14 atoms, 24 k-points, with a search for the band edges over many further k-points): 14 s on 16 vCPUs (AMD EPYC).", "Together these used 14 vCPU-minutes."]}}